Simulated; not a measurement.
{"formula": "Cr4Mn2Zn3C3", "space_group": "C2/c", "property": "relaxed structure and formation energy", "method": {"name": "r²SCAN", "program": "dft", "known_error": "On magnetic metals in our tests, it missed measured formation enthalpies by 0.08 eV per atom and volumes by 2% on average. Its competing phases and elements may have used any of our builds. Put on one zero, their energies agreed within 0.13 meV per atom in nine of ten, but about one magnetic run in fifty ended in another state."}, "notes": ["A learned potential took the relaxation's first steps, and DFT finished it. No distortion of lower symmetry was looked for, except any that an order of spins or orbitals brings, so the crystal may be unstable against one.", "The hull is built from a list of measured and predicted phases of these elements, in the same method. Most of those were relaxed by a learned potential and then loosely by DFT, which in a few left the potential's cell as it was.", "In our tests the cohesive energies of 22 transition metals missed by 0.4 eV per atom on average, and a compound carries its elements' errors in proportion.", "The states at the Fermi level are averaged over about 0.1 eV.", "A label such as Cr1 counts that element's sites, in the structure's order.", "Our list of phases has no other structure of this formula, so none was compared.", "r²SCAN puts the magnetic metals Cr, Fe and Co too low in energy beside many of their compounds, so one that has been made can seem unstable, most of all where that element is among its competing phases. In our tests, the formation energies of CoSb, Co₂P, Zr₂Co, HfCo₂, FeGe, FeSi and Cr₃Si lay about 0.1 to 0.2 eV per atom above measured ones, but those of Pt's alloys with Cr or Fe (CrPt₃, FePt, FePt₃ and Fe₃Pt) lay about as far below.", "A non-collinear magnetic order, of which none was calculated, may be lower.", "r²SCAN can give a metal moments that are too large, or that the real one lacks, and can choose the wrong order."], "caution": "Some of these results are doubtful; see the notes after them.", "structure": {"cell": {"a": 8.697, "b": 5.006, "c": 13.242, "beta": 102.68}, "sites": [["Cr", "8f", 0.1107, 0.0858, 0.0818], ["Cr", "8f", 0.2239, 0.0826, 0.4182], ["Mn", "8f", 0.0528, 0.4178, 0.9123], ["Zn", "4e", 0, 0.92, 0.25], ["Zn", "8f", 0.1687, 0.4151, 0.2505], ["C", "4c", 0.25, 0.25, 0], ["C", "8f", 0.0832, 0.2502, 0.4999]], "relaxed_in": "r²SCAN", "before_relaxation": {"source": "a calculated one from the Open Quantum Materials Database", "space_group": "C2/c", "cell": {"a": 8.522, "b": 4.912, "c": 13.098, "beta": 102.54}, "sites": [["Cr", "8f", 0.1102, 0.0837, 0.0818], ["Cr", "8f", 0.2232, 0.0835, 0.4182], ["Mn", "8f", 0.0554, 0.4159, 0.9143], ["Zn", "4e", 0, 0.9175, 0.25], ["Zn", "8f", 0.1664, 0.4167, 0.2495], ["C", "4c", 0.25, 0.25, 0], ["C", "8f", 0.0831, 0.2508, 0.4999]]}}, "values": {"formation_energy_eV_per_atom": -0.017, "energy_above_hull_meV_per_atom": 50, "cohesive_energy_eV_per_atom": 3.99, "band_gap_eV": 0.0, "states_at_fermi_level_per_eV_per_atom": 0.45, "unenhanced_sommerfeld_coefficient_mJ_per_K2_per_mol_of_atoms": 1.07, "density_g_per_cm3": 6.5, "volume_Å3_per_atom": 11.72, "magnetic_order": "ferrimagnetic", "kind_of_order_is_decided_in_this_method": true, "net_moment_μB_per_formula_unit": 5.76, "dimensions_of_bonding": 3, "is_polar": false, "nearest_neighbours_Å": {"Cr–C": 1.97, "Mn–C": 2.01, "Mn–Zn": 2.69}, "neighbours": {"Cr1 and Cr2": "3 C at 1.97 to 1.99 Å, 5 Cr at 2.70 to 2.91 Å, 3 Zn at 2.73 to 2.74 Å and 4 Mn at 2.75 to 2.91 Å", "Mn": "3 C (2 at 2.01 and 1 at 2.03 Å), 3 Zn at 2.69 Å, 8 Cr at 2.75 to 2.91 Å and 1 Mn at 2.80 Å", "Zn1 and Zn2": "2 Mn at 2.69 Å, 4 Cr at 2.73 to 2.74 Å and 6 Zn at 2.88 to 2.93 Å [anticuboctahedron]", "C1 and C2": "4 Cr at 1.97 to 1.99 Å and 2 Mn at 2.01 to 2.03 Å [CCr₄Mn₂ octahedron, angles 86 to 95°]"}, "lowest_mixture_of_other_formulas": [{"formula": "Cr3C2", "space_group": "Pnma", "share_of_atoms": 0.394, "formation_energy_eV_per_atom": -0.004, "structure_is_from": "the Materials Project"}, {"formula": "CrZn2", "space_group": "P6_3/mmc", "share_of_atoms": 0.292, "formation_energy_eV_per_atom": -0.114, "structure_is_by_analogy": true}, {"formula": "Mn3ZnC", "space_group": "Pm-3m", "share_of_atoms": 0.278, "formation_energy_eV_per_atom": -0.117, "structure_is_from": "the Materials Project"}, {"formula": "C", "share_of_atoms": 0.037}], "energy_above_that_mixture_meV_per_atom": 50}, "notes_on_the_results": {"notes": ["Through its 3 C, each Cr shares edges with 2 Cr and 1 Mn, and corners with 5 Cr (Cr–C–Cr 93 to 180°) and 4 Mn. Through its 3 C, Mn shares edges with 2 Cr and 1 Mn, and corners with 8 Cr and 1 Mn (Mn–C–Mn 180°). That count leaves out Zn.", "The formation energy is relative to antiferromagnetic bcc Cr, antiferromagnetic δ-Mn (lower in r²SCAN than its usual form), hcp Zn and graphite.", "In its magnetic order, a distortion shifts atoms by up to 0.04 Å, which is averaged out in the structure that is given."]}, "run_times": {"relaxation_and_ground_state": ["The learned potential PET-OMat, first guess at the structure, which DFT may not use (24 atoms): 9 s on 4 vCPUs (AMD EPYC).", "r²SCAN single point (24 atoms, 36 k-points, spin-polarised): 65 s on 4 vCPUs (Intel Xeon).", "r²SCAN single point, 78 runs: from 13 s (24 atoms, 120 k-points, light settings) to 12 min (24 atoms, 120 k-points, spin-polarised, light settings) on 16 vCPUs, summing to 94 min.", "r²SCAN relaxation, with its SCF unconverged (24 atoms, 192 k-points, spin-polarised): 6.0 min on 16 vCPUs (Intel Xeon).", "r²SCAN relaxation (24 atoms, 192 k-points, spin-polarised, 10 steps): 28 min on 32 vCPUs (Intel Xeon).", "r²SCAN single point, with its SCF unconverged (24 atoms, 120 k-points, spin-polarised, light settings): 13 min on 16 vCPUs (Intel Xeon).", "r²SCAN single point (24 atoms, 120 k-points, spin-polarised, light settings): 4.7 min on 32 vCPUs (Intel Xeon).", "r²SCAN relaxation, 12 runs (24 atoms, spin-polarised): from 2.1 min (120 k-points, 12 steps) to 9.0 min (160 k-points, 9 steps) on 16 vCPUs (Intel Xeon), summing to 57 min.", "r²SCAN single point with band energies (24 atoms, 300 k-points, bands at 219 k-points, spin-polarised): 3.2 min on 16 vCPUs (Intel Xeon).", "Together these used 64 vCPU-hours."]}}